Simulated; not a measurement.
{"formula": "KCu(CO3)F", "space_group": "Pmc2_1", "property": "phonon spectrum", "method": {"name": "harmonic phonons by finite displacements in r²SCAN", "program": "The DFT code for the forces and phonopy 4.13 for the interpolation, with our own scripts for the force constants and sums", "known_error": "In our tests of r²SCAN on magnetic insulators, mostly with a U, the highest optical frequency at Γ, without any longitudinal shift, was typically 1% from the measured one and at worst 35% (17 crystals), and the entropy, which lacks the spins' part, up to 22% too low (4)."}, "notes": ["The force constants are from frozen waves at 10 distinct wavevectors, on a superlattice that is at least 12 Å across.", "The LO–TO splitting is from Born charges and ε∞ found by perturbation theory with PBEsol+U, on the crystal as relaxed in PBEsol+U, with a U of 7 eV on Cu, so the longitudinal modes and the highest frequency are less sure than the rest.", "The optical frequencies at Γ are without the shift of the longitudinal modes.", "The sums over the modes are given whether or not the crystal survives to each temperature, and leave out anharmonicity, thermal expansion and the spins' part.", "An instability between the calculated wavevectors could be missed, as could a weak one to a uniform strain.", "The Debye temperature is that of a Debye spectrum with the same mean frequency, and can lie far from the usual one, which rests on the sound waves.", "The dispersion's lines are in the reciprocal axes of the conventional cell, and run from Γ up to the wave that doubles the primitive cell. A point with * is interpolated, which is least sure for the lowest branches, and can make a real mode imaginary. At ζ = 0 the longitudinal modes have their shift for that direction.", "Wavevectors q are in the reciprocal axes of the conventional cell.", "The remaining notes are on the crystal's structure and ground state.", "r²SCAN can choose the wrong magnetic order, or give one to a crystal that really has none."], "caution": "The crystal's structure or ground state is in some doubt; see the notes after the results.", "values": {"has_imaginary_modes": false, "highest_frequency_cm-1": 1587, "optical_frequencies_at_gamma_cm-1": [70, 91, 97, 111, 126, 129, 131, 146, 150, 154, 171, 174, 176, 187, 188, 227, 234, 236, 252, 262, 272, 312, 337, 373, 417, 422, 423, 724, 733, 751, 757, 822, 823, 1086, 1090, 1377, 1430, 1511, 1568], "highest_longitudinal_frequency_at_gamma_cm-1": 1587, "frequencies_at_zone_boundary_cm-1": {"q = (1/2, 0, 0)": [29, 74, 90, 99, 105, 118, 133, 133, 134, 144, 152, 155, 155, 163, 172, 176, 189, 193, 213, 222, 264, 281, 289, 305, 307, 314, 362, 378, 406, 411, 723, 732, 751, 756, 832, 835, 1085, 1090, 1371, 1396, 1501, 1518], "q = (0, 0, 1/2)": [43, 43, 55, 55, 92, 92, 128, 128, 139, 139, 140, 140, 165, 165, 174, 174, 186, 186, 234, 234, 235, 235, 268, 268, 325, 325, 418, 418, 422, 422, 733, 733, 751, 751, 822, 822, 1088, 1088, 1419, 1419, 1569, 1569], "q = (1/2, 1/2, 0)": [50, 81, 86, 100, 103, 104, 117, 124, 132, 138, 142, 154, 162, 184, 185, 193, 202, 203, 220, 221, 252, 276, 290, 304, 307, 314, 368, 370, 389, 418, 727, 728, 747, 753, 833, 833, 1084, 1092, 1381, 1409, 1509, 1524], "q = (1/2, 0, 1/2)": [53, 53, 104, 104, 109, 109, 134, 134, 137, 137, 148, 148, 159, 159, 178, 178, 197, 197, 216, 216, 271, 271, 285, 285, 310, 310, 386, 386, 401, 401, 731, 731, 750, 750, 833, 833, 1088, 1088, 1386, 1386, 1510, 1510], "q = (0, 1/2, 0)": [55, 68, 77, 86, 95, 114, 115, 117, 129, 132, 154, 156, 159, 160, 174, 191, 204, 218, 226, 236, 246, 248, 258, 277, 285, 329, 382, 422, 423, 424, 728, 729, 749, 756, 823, 823, 1085, 1093, 1404, 1462, 1543, 1558], "q = (0, 1/2, 1/2)": [68, 68, 72, 72, 94, 94, 125, 125, 125, 125, 156, 156, 168, 168, 169, 169, 210, 210, 229, 229, 241, 241, 272, 272, 322, 322, 400, 400, 422, 422, 731, 731, 751, 751, 823, 823, 1089, 1089, 1427, 1427, 1556, 1556], "q = (1/2, 1/2, 1/2)": [74, 74, 92, 92, 99, 99, 114, 114, 132, 132, 151, 151, 169, 169, 192, 192, 201, 201, 222, 222, 281, 281, 285, 285, 311, 311, 376, 376, 396, 396, 729, 729, 749, 749, 833, 833, 1088, 1088, 1394, 1394, 1518, 1518]}, "dispersion_cm-1": {"(ζ, 0, 0)": {"ζ = 0": [0, 0, 0, 70, 91, 97, 111, 126, 129, 131, 147, 150, 154, 171, 176, 185, 187, 188, 227, 234, 236, 252, 272, 285, 312, 337, 373, 417, 423, 481, 724, 733, 751, 757, 822, 827, 1086, 1090, 1377, 1430, 1511, 1568], "ζ = 1/4*": [49, 52, 78, 94, 97, 102, 114, 124, 132, 150, 154, 155, 166, 167, 176, 181, 182, 188, 197, 203, 272, 273, 288, 291, 293, 329, 370, 406, 415, 445, 724, 732, 750, 757, 828, 831, 1086, 1090, 1372, 1411, 1505, 1540], "ζ = 1/2": [29, 74, 90, 99, 105, 118, 133, 133, 134, 144, 152, 155, 155, 163, 172, 176, 189, 193, 213, 222, 264, 281, 289, 305, 307, 314, 362, 378, 406, 411, 723, 732, 751, 756, 832, 835, 1085, 1090, 1371, 1396, 1501, 1518]}, "(0, ζ, 0)": {"ζ = 0": [0, 0, 0, 70, 91, 98, 111, 126, 129, 131, 146, 150, 154, 175, 176, 184, 187, 227, 234, 236, 248, 252, 262, 272, 313, 337, 373, 422, 423, 426, 724, 735, 751, 757, 822, 823, 1087, 1090, 1377, 1484, 1511, 1587], "ζ = 1/4*": [32, 49, 67, 80, 82, 106, 119, 123, 126, 140, 143, 150, 156, 167, 174, 184, 197, 223, 230, 240, 245, 249, 259, 276, 298, 333, 378, 421, 424, 424, 726, 731, 750, 757, 822, 823, 1085, 1094, 1393, 1470, 1526, 1574], "ζ = 1/2": [55, 68, 77, 86, 95, 114, 115, 117, 129, 132, 154, 156, 159, 160, 174, 191, 204, 218, 226, 236, 246, 248, 258, 277, 285, 329, 382, 422, 423, 424, 728, 729, 749, 756, 823, 823, 1085, 1093, 1404, 1462, 1543, 1558]}, "(0, 0, ζ)": {"ζ = 0": [0, 0, 0, 70, 92, 97, 111, 126, 129, 143, 146, 150, 154, 171, 175, 181, 187, 188, 228, 234, 236, 252, 262, 272, 312, 342, 413, 417, 422, 423, 725, 733, 751, 758, 822, 823, 1086, 1090, 1407, 1430, 1568, 1569], "ζ = 1/4*": [22, 30, 51, 62, 81, 101, 121, 124, 133, 140, 144, 148, 157, 172, 172, 178, 187, 187, 229, 234, 236, 245, 264, 271, 316, 337, 415, 418, 422, 423, 728, 734, 750, 755, 822, 823, 1087, 1090, 1410, 1427, 1568, 1569], "ζ = 1/2": [43, 43, 55, 55, 92, 92, 128, 128, 139, 139, 140, 140, 165, 165, 174, 174, 186, 186, 234, 234, 235, 235, 268, 268, 325, 325, 418, 418, 422, 422, 733, 733, 751, 751, 822, 822, 1088, 1088, 1419, 1419, 1569, 1569]}}, "density_of_states": {"bin_width_cm-1": 100, "percent_of_modes": [11, 31, 16, 8, 6, 0, 0, 10, 5, 0, 5, 0, 0, 2, 3, 5]}, "mean_frequency_cm-1": 448, "mean_frequency_by_element_cm-1": {"K": 141, "Cu": 206, "C": 1001, "O": 519, "F": 233}, "debye_temperature_of_the_mean_frequency_K": 860, "widest_gap_cm-1": 277, "branch_groups": [{"branches": 26, "range_cm-1": [0, 342], "kinetic_energy_percent": {"O": 37, "K": 23, "Cu": 19, "F": 17}}, {"branches": 4, "range_cm-1": [362, 481], "kinetic_energy_percent": {"F": 39, "O": 32, "Cu": 24}}, {"branches": 2, "range_cm-1": [723, 735], "kinetic_energy_percent": {"O": 92}}, {"branches": 2, "range_cm-1": [747, 758], "kinetic_energy_percent": {"O": 93}}, {"branches": 2, "range_cm-1": [822, 835], "kinetic_energy_percent": {"C": 79, "O": 21}}, {"branches": 2, "range_cm-1": [1084, 1094], "kinetic_energy_percent": {"O": 99}}, {"branches": 2, "range_cm-1": [1371, 1484], "kinetic_energy_percent": {"C": 72, "O": 28}}, {"branches": 2, "range_cm-1": [1501, 1587], "kinetic_energy_percent": {"C": 71, "O": 29}}], "zero_point_energy_meV_per_atom": 83.4, "vibrational_free_energy_meV_per_atom": {"50 K": 83, "100 K": 81, "200 K": 69, "298 K": 50, "600 K": -41, "1000 K": -215}, "vibrational_entropy_J_per_K_mol_atoms": {"50 K": 1.9, "100 K": 6.6, "200 K": 15.3, "298 K": 21.8, "600 K": 35.7, "1000 K": 47.3}, "isochoric_heat_capacity_J_per_K_mol_atoms": {"50 K": 4.1, "100 K": 9.7, "200 K": 15.1, "298 K": 17.7, "600 K": 21.7, "1000 K": 23.5}, "isochoric_specific_heat_at_298_K_J_per_g_K": 0.683, "mean_on_site_force_constant_N_per_m": {"K": 52, "Cu": 219, "C": 886, "O": 406, "F": 78}, "rms_displacement_along_one_axis_at_298_K_Å": {"K": 0.127, "Cu": 0.096, "C": 0.097, "O": 0.118, "F": 0.146}, "rms_displacement_along_one_axis_at_0_K_Å": {"K": 0.06, "Cu": 0.043, "C": 0.054, "O": 0.064, "F": 0.073}, "rms_displacement_by_axis_at_298_K_Å": {"K": {"a": 0.109, "b": 0.126, "c": 0.143}, "Cu": {"a": 0.089, "b": 0.105, "c": 0.092}, "C": {"a": 0.105, "b": 0.102, "c": 0.084}, "O": {"a": 0.145, "b": 0.111, "c": 0.093}, "F": {"a": 0.096, "b": 0.159, "c": 0.172}}}, "structure": {"cell": {"a": 3.967, "b": 5.055, "c": 8.967}, "sites": [["K", "2a", 0, 0.2074, 0], ["Cu", "2b", 0.5, 0.2924, 0.3453], ["C", "2b", 0.5, 0.2836, 0.6636], ["O", "2b", 0.5, 0.1477, 0.5417], ["O", "2b", 0.5, 0.1679, 0.7884], ["O", "2b", 0.5, 0.4599, 0.1539], ["F", "2a", 0, 0.3115, 0.3503]], "relaxed_in": "r²SCAN", "starting_structure": "a measured one from the Crystallography Open Database"}, "ground_state": {"method": "r²SCAN", "program": "dft", "energy_above_hull_meV_per_atom": 0, "magnetic_order": "antiferromagnetic"}, "notes_on_the_results": {"notes": ["The zone's boundary is listed only where a wave doubles the cell. The softest mode there has 39% of its kinetic energy on K, 31% on F and 24% on O. F moves furthest.", "The forces are those of its calculated antiferromagnetic order at 0 K.", "The remaining notes are on the crystal's structure and ground state.", "Without a U, the gap in r²SCAN of a compound with moments on an open d shell can be several times too narrow."]}, "run_times": {"this_property": ["r²SCAN single point, 162 runs (spin-polarised): from 13 s (28 atoms, 64 k-points) to 3.8 min (112 atoms, 16 k-points) on 16 vCPUs, summing to 2.7 h.", "PBEsol+U single point, 2 runs (28 atoms, 45 k-points, spin-polarised): 22 to 24 s each on 4 vCPUs (AMD EPYC).", "PBEsol+U single point (28 atoms, 108 k-points, spin-polarised): 21 s on 16 vCPUs (AMD EPYC).", "PBEsol+U search for the lowest filling of the orbitals (28 atoms, 12 k-points, spin-polarised, light settings): 21 s on 4 vCPUs (AMD EPYC).", "PBEsol+U relaxation (28 atoms, 45 k-points, spin-polarised, 7 steps): 24 s on 16 vCPUs (AMD EPYC).", "PBEsol+U single point with band energies, 3 runs (28 atoms, 108 k-points, spin-polarised): from 23 s (bands at 7 k-points) to 45 s (bands at 56 k-points) on 16 vCPUs (AMD EPYC), summing to 1.7 min.", "PBEsol+U DFPT permittivity and Born charges with their ground state (28 atoms, 54 k-points, further k-points of its own for the field's response, spin-polarised): 73 s on 16 vCPUs (AMD EPYC).", "phonopy, phonon spectrum and thermal properties from given force constants (14 atoms): 3 s on 4 vCPUs (AMD EPYC).", "phonopy, phonon density of states from given force constants (14 atoms): 2 s on 4 vCPUs (AMD EPYC).", "phonopy, phonon dispersion from given force constants (14 atoms): 2 s on 4 vCPUs (AMD EPYC).", "Together these used 44 vCPU-hours."]}}